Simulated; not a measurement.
{"formula": "As2Se3", "space_group": "P2_1/m", "property": "surface energy and band edges", "of": {"face": "(0 1 1)", "terminations": ["Se, with Se at 1.01 Å, As at 1.13 Å, Se at 1.82 Å, AsSe at 2.01 Å, Se at 3.01 Å, Se at 3.10 Å, As at 3.27 Å, As at 3.39 Å and 2 Se at 4.07 Å beneath it as cut", "Se, with Se at 1.01 Å, As at 1.13 Å, AsSe at 2.01 Å, Se at 3.01 Å, Se at 3.10 Å, As at 3.27 Å, As at 3.39 Å and 2 Se at 4.07 Å beneath it as cut"]}, "method": {"name": "r²SCAN+rVV10 on a slab", "program": "dft"}, "notes": ["The cut isn't flat, but goes round some atoms.", "The cut breaks 4.3 As–Se (2.43 to 2.88 Å) bonds per nm², for the two new faces together.", "The slab's two sides differ, so its energy and stress are their means, and any pair of numbers is in the order of the terminations.", "The slab is bare and stoichiometric. A learned potential (PET-OMat) chose its cut and starting positions, from which r²SCAN+rVV10 relaxed it, with its middle held."], "caution": "Some of these results are doubtful; see the notes after them.", "structure": {"cell": {"a": 6.52, "b": 15.192, "c": 9.899, "beta": 102.83}, "sites": [["As", "2e", 0.3797, 0.25, 0.2232], ["As", "2e", 0.5867, 0.25, 0.8049], ["As", "4f", 0.0931, 0.1317, 0.8226], ["As", "4f", 0.1026, 0.6186, 0.7974], ["As", "4f", 0.4092, 0.5146, 0.1784], ["Se", "2a", 0, 0, 0], ["Se", "2e", 0.192, 0.25, 0.6608], ["Se", "2e", 0.7517, 0.25, 0.3488], ["Se", "2e", 0.981, 0.25, 0.9773], ["Se", "4f", 0.2139, 0.5025, 0.6602], ["Se", "4f", 0.2576, 0.1275, 0.3503], ["Se", "4f", 0.3054, 0.6229, 0.3409], ["Se", "4f", 0.484, 0.1262, 0.9794]], "relaxed_in": "r²SCAN+rVV10", "starting_structure": "a guess, made by putting other elements into another crystal's structure, and relaxing or resizing it with learned potentials", "slab": {"atoms": 80, "thickness_A": 16.3, "surface_cell": {"a": 6.52, "b": 18.13, "gamma": 97.0}}}, "values": {"mean_surface_energy_J_per_m2": null, "ionisation_energy_eV": null, "electron_affinity_eV": null}, "ground_state": {"method": "r²SCAN+rVV10", "program": "dft", "energy_above_hull_meV_per_atom": 29, "magnetic_order": "none"}, "notes_on_the_results": {"notes": ["More than 3.5 Å below the face, neighbouring atoms move 0.5 Å against each other as the slab relaxes, so it may no longer be a piece of this crystal. So its figures are unreliable, and none is given as a value.", "The remaining notes are on the crystal's structure and ground state.", "The crystal lies 29 meV per atom above another structure of this formula, a measured one (COD 9011471) in space group P2_1/c.", "At its size, the gap in r²SCAN+rVV10 is typically 20 to 40% too narrow, by our tests, and can be under half the real one."], "on_the_method": {"known_error": "None applies, since it gives no value."}}, "run_times": {"this_property": ["The learned potential PET-OMat, first guess at the structure, which DFT may not use (40 atoms): 19 s on 4 vCPUs (AMD EPYC).", "The learned potential PET-OMat, screening and relaxations of candidate slabs, 6 runs: from 15 s (at most 128 atoms) to 8.1 min (at most 128 atoms, 12 faces) on 16 vCPUs (AMD EPYC), summing to 25 min.", "r²SCAN+rVV10 relaxation in a fixed cell, 11 runs (cell with vacuum): from 2.8 min (80 atoms, 6 k-points, 7 steps) to 20 min (120 atoms, 12 k-points, 12 steps) on 16 vCPUs (Intel Xeon), summing to 90 min.", "r²SCAN+rVV10 single point, 17 runs: from 57 s (40 atoms, 50 k-points) to 12 min (120 atoms, 27 k-points, cell with vacuum) on 16 vCPUs, summing to 1.8 h.", "r²SCAN+rVV10 single point with band energies, 2 runs (240 atoms, 4 k-points, bands at 9 k-points, cell with vacuum): 12 to 18 min each on 32 vCPUs (Intel Xeon).", "r²SCAN+rVV10 single point with band energies, 3 runs: from 20 s (40 atoms, 16 k-points, bands at 1 k-point) to 13 min (160 atoms, 9 k-points, bands at 14 k-points, cell with vacuum) on 16 vCPUs, summing to 14 min.", "HSE06 single point with band energies (40 atoms, 6 k-points, bands at 5 k-points): 82 s on 32 vCPUs (AMD EPYC).", "Together these used 79 vCPU-hours.", "These runs were for 5 cuts of its faces together."]}}